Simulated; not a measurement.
{"formula": "K3Ta3O6(BO3)2", "space_group": "P-62m", "property": "electronic permittivity and Born charges", "method": {"name": "HSE06 perturbation theory, with the ions held, on the structure from r²SCAN", "program": "dft", "known_error": "In our tests of HSE06 on 19 crystals without moments, the electronic permittivity was typically 2% from the measured one, and at worst 35% too low."}, "notes": ["The indices and the reflectance, at normal incidence, hold well below the gap and above the vibrations, and the polarisability is by Clausius and Mossotti's relation. A single permittivity is a mean over directions, and the single index and the reflectance follow from the mean electronic permittivity. The principal indices are listed lowest first, and the birefringence is their spread.", "Tensors have x along a and y in the plane of a and b, and a Born tensor is that of the atom at its site's listed position, with a row for each direction of the field. An element's sites are numbered in the structure's order.", "The structure's stability wasn't tested in HSE06.", "The values leave out spin–orbit coupling.", "The remaining notes are on the crystal's structure and ground state.", "In a wide-gap oxide of Ti, V, Nb, Ta, Mo or W, the gap in r²SCAN is typically 0 to 15% below the measured edge of absorption, by our tests."], "values": {"electronic_permittivity": 3.64, "refractive_index": 1.91, "principal_refractive_indices": [1.892, 1.892, 1.938], "birefringence": 0.045, "reflectance_below_the_gap": 0.097, "electronic_polarisability_Å3_per_formula_unit": 29.3, "electronic_permittivity_tensor": [[3.58, 0, 0], [0, 3.58, 0], [0, 0, 3.75]], "born_charges_e": [{"site": "K", "mean": 1.21, "tensor": [[1.44, 0, 0], [0, 0.99, 0], [0, 0, 1.21]]}, {"site": "Ta", "mean": 7.55, "tensor": [[7.53, 0, 0], [0, 6.47, 0], [0, 0, 8.65]]}, {"site": "B", "mean": 2.89, "tensor": [[4.09, 0.44, 0], [-0.44, 4.09, 0], [0, 0, 0.51]]}, {"site": "O1", "mean": -3.08, "tensor": [[-1.41, 0, 0], [0, -1.29, 0], [0, 0, -6.56]]}, {"site": "O2", "mean": -2.64, "tensor": [[-1.48, 0, 0], [0, -5.07, 0], [0, 0, -1.38]]}, {"site": "O3", "mean": -2.48, "tensor": [[-4.61, 0.6, 0], [0.99, -1.72, 0], [0, 0, -1.13]]}]}, "structure": {"cell": {"a": 8.804, "c": 3.904}, "sites": [["K", "3f", 0.4045, 0, 0], ["Ta", "3g", 0.7537, 0, 0.5], ["B", "2d", "1/3", "2/3", 0.5], ["O", "3f", 0.7367, 0, 0], ["O", "3g", 0.1802, 0, 0.5], ["O", "6k", 0.1879, 0.6846, 0.5]], "relaxed_in": "r²SCAN", "starting_structure": "a measured one from the Crystallography Open Database"}, "ground_state": {"method": "r²SCAN", "program": "dft", "energy_above_hull_meV_per_atom": 0, "magnetic_order": "none"}, "run_times": {"this_property": ["HSE06 single point (20 atoms, 16 k-points): 17 s on 16 vCPUs (AMD EPYC).", "HSE06 DFPT permittivity and Born charges with their ground state (20 atoms, 16 k-points, further k-points of its own for the field's response): 54 s on 16 vCPUs (AMD EPYC).", "Together these used 19 vCPU-minutes."]}}